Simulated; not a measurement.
{"formula": "Sr7GeN6", "space_group": "Pbcn", "property": "point defect", "of": {"defect": "interstitial Ge"}, "method": {"name": "HSE06 supercell at one k-point, with the atoms held where r²SCAN left them after a search in PBEsol, and corrected for its size", "program": "VASP 6.6.1, with our DFT code for the band gap and the permittivities, and pydefect 0.10.1 for the correction"}, "notes": ["Charges from +4 to −2 were calculated, in a supercell of 112 atoms whose images lie 13.1 Å apart. There, at one mean-value k-point, away from Γ, VASP relaxed 27 defect structures with PBEsol, and then, with r²SCAN, the best at each charge that the defect held. A relaxation stops, often at its first step in the second functional, once it is predicted to gain under 4 meV more in the first or 8 meV in the second, and that gain is counted. One that runs out of steps may have up to 50 meV left. The size correction (after Kumagai and Oba) uses a static permittivity of 17 to 20 by axis.", "Each charge's spin was chosen at a k-point that splits degenerate levels, and in PBEsol unless another came close there, so a higher one may be the true one. Only its likeliest places were calculated, so a lower one may have been missed. Only the nearest neighbours are listed, so longer bonds may be left out.", "The remaining notes are on the crystal's structure and ground state.", "The gap in r²SCAN is typically 20 to 30% too narrow, by our tests."], "caution": "Some of these results are doubtful; see the notes after them.", "structure": {"cell": {"a": 11.555, "b": 6.565, "c": 13.832}, "sites": [["Sr", "4c", 0, 0.0624, 0.25], ["Sr", "8d", 0.0383, 0.2367, 0.5211], ["Sr", "8d", 0.205, 0.3914, 0.1228], ["Sr", "8d", 0.2253, 0.3555, 0.8741], ["Ge", "4c", 0, 0.5725, 0.25], ["N", "8d", 0.0448, 0.4043, 0.3559], ["N", "8d", 0.1264, 0.2572, 0.7091], ["N", "8d", 0.1661, 0.0945, 0.9975]], "relaxed_in": "r²SCAN", "starting_structure": "a measured one from the Crystallography Open Database"}, "values": {"host_band_gap_eV": 2.15, "stable_charges": null, "transition_levels": [{"charges": "+4/+2", "above_valence_band_eV": 0.44, "below_conduction_band_eV": 1.71}, {"charges": "+2/+1", "above_valence_band_eV": 1.27, "below_conduction_band_eV": 0.88}, {"charges": "+1/-1", "above_valence_band_eV": null, "below_conduction_band_eV": null}, {"charges": "-1/-2", "above_valence_band_eV": null, "below_conduction_band_eV": null}]}, "ground_state": {"method": "r²SCAN", "program": "our DFT code", "energy_above_hull_meV_per_atom": 0, "magnetic_order": "none"}, "notes_on_the_results": {"notes": ["VASP then ran HSE06 on seven of the defect's structures and on the perfect cell, with the atoms held. Those are the states that were stable in r²SCAN or might become so, and the hybrid hasn't tested any other charge. The valence-band top is the perfect cell's highest level, moved by r²SCAN's step from its k-point to the true top, and the gap of 2.2 eV is HSE06's by our DFT code.", "The study in r²SCAN has these doubts. The closed shell at a charge of 0 came out unstable beside a stable open one, from whose structure it wasn't started. So a lower form or spin of it may have been missed, and its energy and levels aren't settled. The hybrid ran only on its structures, so a level beside a charge of 0 isn't settled here either.", "As the Fermi level rises through the gap, the defect's charge seems to go from +4 to +2, then +1, then −1, then −2. (+4/+2) lies 0.44 eV above the valence-band top and 1.71 eV below the conduction-band bottom. It takes more than one electron at once (negative U), and there the charge +3 lies 0.56 eV higher. (+2/+1) lies 1.27 eV above the valence-band top and 0.88 eV below the conduction-band bottom. (+1/−1) isn't settled: at a charge of 0, a further electron may well be held like the one before it, but this method can't show by how much. Whatever that state's energy, the charges +1 and −1 cross 1.75 eV above the valence-band top and 0.40 eV below the conduction-band bottom, so the donor level is at least that deep. The charge of −1 may not be stable at all, since the state at a charge of 0 may lie lower. (−1/−2) isn't settled, and came out 1.99 eV above the valence-band top and 0.17 eV below the conduction-band bottom.", "Counting from the valence-band top, the study from r²SCAN's energies, in the same gap, has (+4/+2) at 0.49 eV; (+2/+1) at 1.32 eV; (+1/−1) at 1.72 eV; (−1/−2) at 2.08 eV. Not all of that study's levels are settled.", "At a charge of +2, it has 2 N at 1.90 Å, and one Sr atom has moved 1.0 Å away from it. At a charge of +1, with one unpaired electron and 45% of the atoms' spin on one Ge, it has 2 N at 1.96 to 1.99 Å, and one Sr atom has moved 1.0 Å away from it. At a charge of +4, it has 3 N at 1.82 to 1.88 Å, and one Sr atom has moved 1.9 Å away from it. At a charge of −1, with one unpaired electron and 63% of the atoms' spin on one N and one Ge, it has 1 N at 1.84 Å, and one N atom has moved 1.5 Å away from it. At a charge of −2, it has 1 N at 1.90 Å, and one N atom has moved 1.5 Å away from it.", "That near the conduction-band bottom, and at so high a charge, (−1/−2) may not lie in the gap at all, given the error of the correction for the cell's size.", "These further numbers aren't settled. By HSE06's own states, at +4, +3, +2, +1, 0, −1 and −2, (+1/0) lies 0.08 eV inside the conduction band."], "on_the_method": {"known_error": "This sort of defect wasn't checked systematically, but donors' levels deeper than 0.1 eV were 0.3 eV from measured ones on average, and anion vacancies' 0.5 eV."}}, "run_times": {"this_property": ["Our DFT code, r²SCAN single point (56 atoms, 8 k-points): 30 s on 4 vCPUs (AMD EPYC).", "Our DFT code, HSE06 single point with band energies (56 atoms, 6 k-points, bands at 1 k-point): 3.9 min on 32 vCPUs (AMD EPYC).", "Our DFT code, r²SCAN single point with band energies (56 atoms, 45 k-points, bands at 4 k-points): 21 s on 16 vCPUs (AMD EPYC).", "Our DFT code, r²SCAN DFPT Γ-point phonons, permittivity and Born charges with their ground state (56 atoms, 16 k-points, further k-points of its own for the field's response): 6.5 min on 16 vCPUs (AMD EPYC).", "pydefect, finite-size charge corrections, 33 runs: 2 to 3 s each on 4 vCPUs (AMD EPYC), summing to 74 s.", "Its runs, timed or not, include those on the perfect crystal, and the semilocal search for the defect's structures."]}}